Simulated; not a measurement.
{"formula": "TaIBr3", "space_group": "Immm", "property": "band gap", "method": {"name": "HSE06, without phonons or spin–orbit coupling, but for the values that name the coupling", "program": "dft", "known_error": "We have no test on such crystals, and in our tests on other compounds of early transition metals HSE06 was usually wider than the measured gap, mostly an edge of absorption, by 0.4 to 1.0 eV."}, "notes": ["HSE06's band edges were sought on its k-mesh, at points where the ground state's bands lie at or near their edges, and where its own levels pointed to a narrower gap. So a place that symmetry doesn't fix is usually taken from those bands, and is only rough.", "The change that spin–orbit coupling makes to the gap is from HSE06 made self-consistent with it.", "Coordinates of k are in the reciprocal axes of the conventional cell."], "structure": {"cell": {"a": 7.353, "b": 8.528, "c": 9.863}, "sites": [["Ta", "4e", 0.293, 0, 0], ["I", "4i", 0, 0, 0.1967], ["Br", "4j", 0.5, 0, 0.2099], ["Br", "8n", 0.2586, 0.2872, 0]], "relaxed_in": "r²SCAN+rVV10", "starting_structure": "a calculated one, made by putting other elements into a structure from the Materials Project or the Crystallography Open Database and relaxing it with the learned potential PET-OMat"}, "values": {"band_gap_eV": 1.86, "gap_type": "indirect", "valence_top_at": "near k = (0.09, 0.5, 0.5)", "conduction_bottom_at": "near k = (0, 0.17, 0)", "least_direct_gap_eV": 1.89, "least_direct_gap_at": "near k = (0, 0.17, 0)", "band_gap_with_spin_orbit_eV": 1.79, "gap_type_with_spin_orbit": "direct, or nearly so", "least_direct_gap_with_spin_orbit_eV": 1.79}, "ground_state": {"method": "r²SCAN+rVV10", "program": "dft", "energy_above_hull_meV_per_atom": 7, "band_gap_eV": 1.22, "band_gap_with_spin_orbit_eV": 1.16, "magnetic_order": "none"}, "run_times": {"this_property": ["HSE06 single point with band energies, 2 runs (10 atoms, bands at 2 k-points): 12 s (16 k-points) and 34 s (4×4×4 k-mesh) on 16 vCPUs (Intel Xeon).", "HSE06+SOC single point with band energies (10 atoms, 16 k-points, bands at 2 k-points): 56 s on 16 vCPUs (AMD EPYC).", "Together these used 27 vCPU-minutes."]}}